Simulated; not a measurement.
{"material": "amorphous SiO₂/largely crystalline HfO₂ with an oxide layer of Dy, at 3.6×10¹⁴ cations/cm²", "family": "thinner and thicker dipole layers between amorphous silica and largely crystalline hafnia", "design": {"dopant": "Dy", "codopant": null, "share": 50, "cations": 4}, "added_cations_1e14_per_cm2": {"Dy": 3.63}, "method": "Learned potentials made this structure. NEP89 quenched the two films, and PET-MAD relaxed them, and then, with every mass set to 25 u, melted the middle of the stack at 5000 K, held it at 3200 K for 4.5 ps, cooled it to 1400 K in 9 ps and then to 100 K, and relaxed it. r²SCAN in our DFT code at 500 eV (PAW, Γ point, dipole correction) then relaxed it for up to 12 steps, towards 0.12 eV/Å. Atoms tagged 0 stayed where the potentials put them, and those tagged 2 moved as one body. The undoped stacks' and crystalline oxides' values were calculated beforehand in our DFT code, with the same PAW files. A threshold shift is the vacuum step of a blank, which is the same stack with a layer of HfO₂, less this stack's. The learned potential is poor for open 4f shells, so it melted Y in place of Dy, and only the DFT relaxation tells the two apart. There Dy is trivalent, with its 4f electrons held in the core, so their levels are left out of the gap. The blank's layer has as many cations as this one. What HSE06 adds to the blank is taken from a blank with eight. No cell was tested for whether bonds still join the silica to the hafnia.", "check_against_measurements": "At this dose the method failed its check. With La, Al and Y, mean shifts from the blank were 0.165 V off, where predicting no shift gives 0.166, though the three came out in the measured order. From the stack with no layer, which wasn't the check's zero, they were 0.05 V off. The measured values were interpolated or scaled from other doses, and the other elements and quantities are unchecked at this one. Measured with Dy alone, in other stacks: about −0.25 V from a 1 nm cap, of which an unknown share reached the interface (Van Elshocht et al., Journal of Vacuum Science and Technology B 27, 209, 2009).", "limits": "There is no silicon channel, gate metal or fixed charge, and the layer was put at the interface by hand. The potentials have no explicit long-range electrostatics. PET-MAD's energies favour large dipoles more than r²SCAN's do, so it probably exaggerates differences between layers. The slab's free faces can set its gap. The melt's height is fixed by an assumed volume for each oxide, which the added thickness mostly repeats.", "note": "This is one small glass. Its step scatters from glass to glass by 0.6 to 1.2 V, depending on the layer, so only the mean of many is a prediction. A state's shares are as our DFT code divides it among the atoms, and another division would give other shares.", "caution": "Some of these results are doubtful; see the notes after them.", "zero_of_the_shifts": "The blank only adds HfO₂ to HfO₂, which should shift nothing, yet its vacuum step lies 0.21 ± 0.05 V from that of the stack with no layer, for an unknown cause. So the zero of these shifts is unsure by about that much, and those from the blank were mostly more negative than the measured ones. This layer's mean shift is negative from the blank and positive from the stack with no layer, so the calculation doesn't show which way it moves a threshold.", "threshold_shift_of_all_cells_V": {"mean": -0.096, "standard_error": 0.072, "cells": 127, "mean_from_the_stack_with_no_layer": 0.116}, "r2SCAN": {"vacuum_step_hafnia_less_silica_eV": -0.206, "slab_gap_eV": 3.814, "highest_filled_state_shares": {"O": 0.95, "Si": 0.02, "Hf": 0.01, "Dy": 0.01}, "lowest_empty_state_shares": {"O": 0.66, "Si": 0.3, "Hf": 0.0, "Dy": 0.04}, "threshold_shift_V": -0.983, "largest_force_left_eV_per_angstrom": 0.082, "dopants": {"Dy": {"effective_coordination_number": 4.5, "oxygen_bond_angstrom": 2.199, "share_of_its_oxygens_on_Si": 0.65, "share_of_its_oxygens_on_Hf": 0.41}}, "Si_O_Si_bridges": 43, "oxygens_on_one_Si": 10, "O_O_bonds": 0}, "structure_from_the_learned_potentials": {"cell_angstrom": [10.5, 10.5, 28.0], "elements": "O O Si O O O O O O O Si O O O Si Si O O Si Si O O Si Si O O Si O Si Si O Si Si Si Si Si O Si Si O Si O Si O O O O O Si O O O O O O Si O O O O O O O Si O O Si O O O O O O Hf Hf Hf O O O Hf O O O O O Hf O O O Hf Hf Hf O O O Hf O O O O O Hf O O O O O O O Hf O O O O Hf O Hf O O Hf Hf O O O Hf O O O O O Hf O Hf Hf Hf Hf O Hf O O O Hf O Hf O O O O Dy O O Dy Dy Dy", "tags": "1010001011010010111101101000001110001111111110101111000010000010000101112211222121112211111212222121121221212212111112122111222222211112111222211111111111", "positions_angstrom": [[8.615, 9.151, 10.004], [10.096, 2.97, 6.141], [1.165, 9.598, 11.408], [10.276, 7.886, 8.264], [8.275, 9.634, 7.621], [0.673, 5.413, 7.383], [7.996, 4.214, 10.639], [6.567, 9.819, 5.476], [0.59, 5.932, 9.722], [0.568, 10.319, 14.456], [7.968, 6.648, 6.49], [10.448, 3.684, 14.835], [10.433, 0.871, 7.686], [6.603, 4.826, 8.482], [8.991, 3.933, 14.032], [10.237, 1.318, 6.131], [2.188, 10.41, 12.377], [5.655, 1.076, 11.394], [6.031, 10.272, 12.334], [5.048, 2.58, 11.768], [8.426, 7.992, 5.634], [3.478, 2.529, 11.22], [1.514, 3.576, 14.295], [3.906, 7.888, 8.04], [3.961, 6.68, 11.666], [9.047, 0.356, 5.507], [1.273, 0.52, 8.517], [5.052, 3.951, 6.661], [8.095, 9.594, 6.008], [8.754, 8.41, 8.573], [5.532, 3.826, 10.788], [5.051, 7.532, 10.881], [3.051, 2.737, 9.696], [2.573, 0.771, 5.977], [4.541, 2.48, 7.112], [5.128, 10.182, 6.141], [1.236, 8.02, 11.634], [8.909, 3.006, 11.224], [8.784, 10.409, 11.04], [1.643, 4.986, 13.461], [6.579, 4.865, 10.133], [9.046, 7.706, 15.247], [1.869, 0.561, 13.888], [2.138, 4.148, 9.614], [5.307, 2.896, 13.292], [2.347, 10.496, 7.412], [5.594, 8.838, 11.688], [4.578, 6.407, 7.891], [0.438, 4.23, 9.581], [10.453, 3.561, 10.961], [6.259, 6.436, 10.52], [8.741, 1.485, 10.568], [7.896, 7.128, 8.059], [5.435, 1.147, 6.823], [3.135, 2.264, 6.315], [9.962, 4.317, 7.104], [7.718, 10.161, 12.237], [4.354, 2.448, 8.718], [2.32, 7.533, 7.802], [6.473, 6.124, 6.133], [8.878, 5.3, 6.38], [1.109, 0.936, 5.296], [4.288, 8.242, 9.569], [0.96, 6.769, 8.277], [9.624, 3.639, 8.55], [4.681, 8.892, 7.027], [5.628, 5.337, 7.284], [1.802, 1.855, 9.195], [3.78, 10.468, 5.217], [10.15, 10.12, 11.868], [3.031, 0.44, 15.027], [1.172, 9.985, 9.777], [5.665, 5.707, 20.772], [6.919, 2.205, 22.353], [8.284, 3.964, 17.275], [5.841, 2.14, 18.663], [8.388, 5.709, 20.959], [5.665, 2.205, 20.771], [5.627, 0.456, 22.728], [3.126, 7.532, 17.596], [5.626, 7.462, 22.728], [1.578, 6.492, 16.734], [9.712, 4.062, 19.086], [9.684, 9.301, 17.182], [0.373, 3.957, 22.72], [9.504, 7.457, 21.246], [1.745, 7.412, 19.076], [9.666, 7.434, 18.97], [6.958, 3.97, 18.823], [3.383, 0.358, 16.971], [8.455, 0.481, 17.319], [6.922, 9.204, 22.353], [2.024, 9.421, 17.496], [3.14, 2.208, 20.968], [5.668, 9.202, 20.77], [9.502, 3.957, 21.245], [0.373, 0.456, 22.721], [7.138, 5.76, 17.018], [8.389, 9.206, 20.96], [4.468, 3.794, 19.098], [7.882, 3.658, 15.176], [4.252, 7.46, 21.258], [6.95, 7.453, 18.849], [8.069, 7.455, 22.776], [2.814, 3.957, 22.78], [4.469, 7.473, 19.15], [5.626, 3.959, 22.728], [2.151, 1.773, 17.763], [8.067, 3.957, 22.772], [1.664, 9.206, 22.353], [9.658, 5.601, 16.973], [0.372, 7.457, 22.721], [7.193, 9.204, 17.037], [10.064, 0.484, 19.098], [5.826, 5.724, 18.603], [8.179, 0.633, 15.337], [0.476, 2.39, 18.658], [0.416, 5.701, 20.764], [7.118, 2.183, 17.092], [1.666, 5.705, 22.352], [6.921, 5.707, 22.353], [1.703, 4.156, 18.508], [4.49, 0.455, 19.003], [7.084, 0.435, 18.9], [9.503, 0.458, 21.247], [3.137, 9.21, 20.968], [2.813, 0.458, 22.783], [3.138, 5.709, 20.966], [0.412, 2.205, 20.766], [8.069, 0.456, 22.775], [4.254, 0.458, 21.259], [9.633, 2.269, 17.232], [8.326, 7.517, 17.21], [0.462, 9.104, 18.67], [5.882, 9.204, 18.61], [4.254, 3.96, 21.256], [2.481, 3.716, 15.56], [3.291, 3.756, 17.342], [4.186, 5.67, 17.29], [0.414, 9.202, 20.766], [8.386, 2.206, 20.959], [1.666, 2.207, 22.352], [2.812, 7.457, 22.781], [0.529, 5.807, 18.521], [4.619, 2.15, 16.873], [4.481, 9.071, 17.076], [8.736, 2.828, 12.824], [1.665, 2.162, 13.549], [0.075, 6.183, 15.024], [5.791, 0.038, 13.868], [9.179, 5.419, 13.515], [9.109, 9.647, 14.211], [6.3, 1.887, 14.948], [2.02, 6.052, 11.64]]}, "structure_after_r2SCAN": {"cell_angstrom": [10.5, 10.5, 28.0], "elements": "O O Si O O O O O O O Si O O O Si Si O O Si Si O O Si Si O O Si O Si Si O Si Si Si Si Si O Si Si O Si O Si O O O O O Si O O O O O O Si O O O O O O O Si O O Si O O O O O O Hf Hf Hf O O O Hf O O O O O Hf O O O Hf Hf Hf O O O Hf O O O O O Hf O O O O O O O Hf O O O O Hf O Hf O O Hf Hf O O O Hf O O O O O Hf O Hf Hf Hf Hf O Hf O O O Hf O Hf O O O O Dy O O Dy Dy Dy", "tags": "1010001011010010111101101000001110001111111110101111000010000010000101112211222121112211111212222121121221212212111112122111222222211112111222211111111111", "positions_angstrom": [[8.577, 9.147, 10.002], [10.096, 2.97, 6.141], [1.123, 9.652, 11.397], [10.276, 7.886, 8.264], [8.275, 9.634, 7.621], [0.673, 5.413, 7.383], [7.965, 4.224, 10.591], [6.567, 9.819, 5.476], [0.581, 5.946, 9.722], [0.473, 10.477, 14.404], [7.968, 6.648, 6.49], [10.173, 3.782, 14.714], [10.433, 0.871, 7.686], [6.603, 4.826, 8.482], [8.695, 3.96, 13.935], [10.237, 1.318, 6.131], [2.118, 10.524, 12.328], [5.665, 1.169, 11.305], [5.988, 10.354, 12.256], [5.008, 2.641, 11.698], [8.426, 7.992, 5.634], [3.438, 2.534, 11.188], [1.224, 3.707, 14.148], [3.906, 7.888, 8.04], [3.999, 6.743, 11.716], [9.047, 0.356, 5.507], [1.273, 0.52, 8.517], [5.052, 3.951, 6.661], [8.095, 9.594, 6.008], [8.754, 8.41, 8.573], [5.463, 3.902, 10.733], [5.06, 7.572, 10.876], [3.031, 2.753, 9.668], [2.573, 0.771, 5.977], [4.541, 2.48, 7.112], [5.128, 10.182, 6.141], [1.244, 8.08, 11.624], [8.853, 2.999, 11.177], [8.744, 10.428, 11.016], [1.327, 5.117, 13.314], [6.562, 4.908, 10.122], [8.71, 7.833, 15.079], [1.739, 0.74, 13.791], [2.114, 4.157, 9.59], [5.205, 3.002, 13.21], [2.347, 10.496, 7.412], [5.609, 8.919, 11.585], [4.578, 6.407, 7.891], [0.415, 4.238, 9.597], [10.403, 3.56, 10.957], [6.259, 6.484, 10.48], [8.723, 1.487, 10.496], [7.896, 7.128, 8.059], [5.435, 1.147, 6.823], [3.135, 2.264, 6.315], [9.962, 4.317, 7.104], [7.674, 10.248, 12.221], [4.354, 2.448, 8.718], [2.32, 7.533, 7.802], [6.473, 6.124, 6.133], [8.878, 5.3, 6.38], [1.109, 0.936, 5.296], [4.252, 8.241, 9.566], [0.96, 6.769, 8.277], [9.624, 3.639, 8.55], [4.681, 8.892, 7.027], [5.628, 5.337, 7.284], [1.793, 1.871, 9.158], [3.78, 10.468, 5.217], [10.102, 10.136, 11.839], [2.922, 0.714, 14.9], [1.155, 9.992, 9.763], [5.226, 5.886, 20.601], [6.481, 2.384, 22.182], [7.906, 4.128, 17.14], [5.457, 2.318, 18.53], [7.949, 5.888, 20.788], [5.227, 2.385, 20.6], [5.189, 0.635, 22.557], [2.722, 7.715, 17.434], [5.187, 7.641, 22.557], [1.172, 6.684, 16.561], [9.295, 4.248, 18.914], [9.356, 9.497, 16.924], [-0.066, 4.137, 22.549], [9.065, 7.636, 21.075], [1.329, 7.586, 18.905], [9.245, 7.623, 18.756], [6.549, 4.153, 18.669], [3.027, 0.543, 16.888], [8.094, 0.656, 17.243], [6.483, 9.383, 22.182], [1.654, 9.626, 17.376], [2.701, 2.387, 20.796], [5.229, 9.382, 20.599], [9.064, 4.136, 21.074], [-0.065, 0.636, 22.55], [6.75, 5.922, 16.852], [7.951, 9.386, 20.788], [4.06, 3.98, 18.947], [7.569, 3.711, 15.059], [3.813, 7.639, 21.087], [6.545, 7.608, 18.678], [7.63, 7.635, 22.605], [2.376, 4.137, 22.609], [4.054, 7.652, 18.983], [5.188, 4.139, 22.557], [1.774, 1.972, 17.615], [7.628, 4.136, 22.601], [1.226, 9.385, 22.182], [9.275, 5.743, 16.778], [-0.066, 7.636, 22.55], [6.841, 9.383, 16.912], [9.637, 0.648, 18.914], [5.415, 5.895, 18.439], [7.89, 0.809, 15.252], [0.093, 2.582, 18.5], [-0.023, 5.88, 20.593], [6.78, 2.325, 17.01], [1.227, 5.884, 22.181], [6.482, 5.886, 22.182], [1.284, 4.343, 18.314], [4.072, 0.626, 18.836], [6.671, 0.589, 18.789], [9.064, 0.637, 21.076], [2.699, 9.389, 20.796], [2.375, 0.637, 22.612], [2.7, 5.888, 20.795], [-0.026, 2.384, 20.594], [7.63, 0.635, 22.604], [3.815, 0.637, 21.088], [9.282, 2.45, 17.076], [7.925, 7.663, 17.02], [0.056, 9.276, 18.484], [5.49, 9.358, 18.46], [3.815, 4.139, 21.085], [2.212, 3.87, 15.386], [2.909, 3.927, 17.206], [3.782, 5.846, 17.136], [-0.024, 9.382, 20.594], [7.947, 2.386, 20.788], [1.228, 2.386, 22.181], [2.373, 7.637, 22.61], [0.118, 5.987, 18.346], [4.274, 2.34, 16.763], [4.106, 9.237, 16.916], [8.578, 2.807, 12.754], [1.428, 2.309, 13.378], [-0.295, 6.297, 14.842], [5.608, 0.096, 13.755], [8.801, 5.442, 13.394], [8.977, 9.841, 14.264], [5.951, 1.932, 14.906], [2.042, 6.134, 11.601]]}, "notes_on_the_results": {"known_limit": "Where our DFT code holds a lanthanide's 4f shell in the core, it uses pslibrary's PAW files with an added f projector. That projector was set by agreement with VASP, so a repeat in VASP isn't wholly independent. "}, "run_times": ["melt and quench of 2 cells with the learned potential PET-MAD, 64 runs (154 atoms): 2,453 to 8,651 s each on 4 vCPUs (AMD EPYC, Intel Xeon).", "r²SCAN relaxation in our DFT code, 128 runs (154 atoms): 119 to 1,497 s each on 16 vCPUs (AMD EPYC, Intel Xeon).", "HSE06 single point in our DFT code, 4 runs (154 atoms): 420 to 805 s each on 16 vCPUs (AMD EPYC, Intel Xeon)."]}